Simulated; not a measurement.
{"material": "Be₅Au on GaP(110)", "family": "metallic compounds on III–V and II–VI semiconductors", "design": {"semiconductor": "GaP", "face": "(110)", "contact": "Be5Au"}, "name": "Be₅Au on GaP(110)", "semiconductor": "GaP", "semiconductor_face": "(110)", "contact": "Be5Au", "contact_structure": "relaxed from COD 1510596", "contact_space_group": "F-43m", "spin": "none, so any magnetic order is left out", "terminating_element": null, "segregated_element": null, "method": "Periodic cells of alternating semiconductor and contact, each with two interfaces and its own orientation of the contact, which takes the strain. The learned potential PET-MAD chose each cell's endings and arrangement. Our DFT code then relaxed all but the semiconductor's middle in r²SCAN (PAW, 480 eV). A barrier joins r²SCAN's Fermi level to the bulk's HSE06 band edges through the electrostatic potential in that middle, with spin–orbit coupling in the valence edge. It and the interface energy are means of the cell's two interfaces. The interface energy is against the bulk semiconductor and the strained contact, whose strain energy is the learned potential's, at the chemical potentials given, which are in the middle of any range that is left free, and against the pure element for any added atoms. That with no reservoir has each cell at the potentials that favour it least, of those that the two crystals allow. A relaxation has settled once its forces are under 0.12 eV/Å and the next step promises under 0.03 eV, or once they are under 0.35 eV/Å and two steps have gained under 0.03 eV.", "check_against_measurements": {"summary": "This method failed its comparison with measurements on such contacts. Against 47 published barriers of cleanly laid contacts on III–V crystals, nearly all pure metals and two on an antimony-covered face, it was 0.30 eV off (root mean square), and 0.19 eV too low on average. The difference between two contacts on one crystal was 0.22 eV off, which is worse than the 0.17 eV of predicting none, though the difference between two semiconductors under one metal did beat that. These compounds, the ordered alloys and interface energies are unchecked. So these values are this method's, and aren't known to be a real contact's.", "properties": {}}, "notes": ["every interface is clean and at 0 K; the search lets the outer 3 to 4 Å of each crystal mix, which for a reactive metal can take up most or all of the contact, as that may be only 11 Å thick", "the search is short and can miss the lowest arrangement, and the barriers have no image lowering or band bending", "the k-mesh is shifted to leave out the zone's centre, so states at a band's very edge aren't sampled; a negative barrier means that the Fermi level lies in the band, and its size is rough", "VASP supplied the band edges' small steps from the k-mesh to the true extrema, and the spin–orbit shift"], "electron_barrier_eV": 1.33, "hole_barrier_eV": 0.9, "hse06_band_gap_eV": 2.23, "interface_energy_J_per_m2": 1.07, "interface_energy_with_no_reservoir_J_per_m2": 1.2, "values_are": "means over the cells", "cells_without_a_result": 0, "barrier_standard_error_eV": 0.1, "barrier_standard_error_is": "from these cells' scatter", "chemical_potentials_against_the_elements_eV": {"Ga": -0.53, "P": -0.53, "Be": -0.05, "Au": -0.27}, "cells": [{"contact_face": "(111)", "contact_strains_percent": [3.2, 1.1], "area_angstrom2": 84.0, "formula": "Au26Be105Ga57P56", "electron_barrier_eV": 1.3, "hole_barrier_eV": 0.94, "interface_energy_J_per_m2": 0.95, "rough_electron_barriers_at_the_semiconductors_upper_and_lower_faces_from_the_field_in_its_middle_eV": [1.42, 1.17], "k_mesh": [4, 4, 1], "largest_force_eV_per_angstrom": 0.074, "relaxation_settled": true, "thickest_mixed_layer_angstrom": 0.3, "contact_atoms": 131, "contact_atoms_over_3.6_angstrom_from_the_semiconductors": 104, "structure_from_the_learned_potential": {"lattice_angstrom": [[-7.707, 0.0, 0.0], [-3.854, -10.9, 0.0], [2.086, 2.995, 43.446]], "species": ["Be", "Be", "Be", "Be", "Be", "Be", "Be", "Be", "Be", "Be", "Be", "Be", "Be", "Be", "Be", "Be", "Be", "Be", "Be", "Be", "Be", "Be", "Au", "Be", "Be", "Au", "Au", "Au", "Be", "Au", "P", "P", "Ga", "P", "Ga", "P", "Ga", "Ga", "Ga", "P", "Ga", "P", "Ga", "Ga", "P", "P", "P", "P", "P", "P", "Ga", "Ga", "Ga", "Ga", "Ga", "Ga", "Ga", "Ga", "P", "P", "P", "P", "Ga", "P", "Ga", "P", "Ga", "P", "Ga", "P", "Ga", "P", "Ga", "P", "Ga", "P", "Ga", "P", "Ga", "P", "Ga", "P", "Ga", "P", "Ga", "P", "Ga", "P", "Ga", "P", "Ga", "P", "Ga", "P", "Ga", "P", "Ga", "P", "Ga", "P", "Ga", "P", "Ga", "P", "Ga", "P", "Ga", "P", "Ga", "P", "Ga", "P", "Ga", "P", "Ga", "P", "Ga", "P", "P", "P", "P", "P", "Ga", "Ga", "Ga", "Ga", "Ga", "Ga", "P", "Ga", "P", "P", "Ga", "P", "Ga", "Ga", "P", "P", "P", "P", "Ga", "Ga", "Au", "Be", "Ga", "Be", "Be", "Be", "Be", "Au", "Au", "Au", "Au", "Au", "Be", "Be", "Be", "Be", "Be", "Be", "Be", "Be", "Be", "Be", "Be", "Be", "Be", "Be", "Be", "Be", "Be", "Be", "Be", "Be", "Be", "Be", "Be", "Be", "Be", "Au", "Au", "Au", "Au", "Au", "Be", "Be", "Be", "Be", "Be", "Be", "Be", "Be", "Be", "Be", "Be", "Be", "Be", "Be", "Be", "Be", "Be", "Be", "Be", "Be", "Be", "Be", "Be", "Be", "Be", "Au", "Au", "Au", "Au", "Au", "Be", "Be", "Be", "Be", "Be", "Be", "Be", "Be", "Be", "Be", "Be", "Be", "Be", "Be", "Be", "Be", "Be", "Be", "Be", "Be", "Be", "Be", "Be", "Be", "Be", "Au", "Au", "Au", "Au", "Au"], "cartesian_positions_angstrom": [[-4.075, -6.861, -17.683], [-5.952, -5.778, -17.674], [-5.956, -7.924, -17.664], [-0.21, -0.283, -17.619], [-7.938, -4.641, -17.6], [-5.958, -10.119, -17.581], [-5.933, -1.428, -17.56], [-2.128, -5.728, -17.581], [-5.949, -3.587, -17.572], [-2.109, -1.382, -17.54], [-9.802, -10.113, -17.523], [-9.832, -7.931, -17.523], [-2.115, -3.566, -17.5], [-4.046, -2.53, -17.477], [-7.902, -9.013, -17.49], [-4.121, -4.719, -16.457], [-4.041, -8.989, -16.436], [-7.908, -2.462, -16.359], [-4.052, -0.393, -16.285], [-7.958, -6.872, -16.26], [-5.272, -6.85, -15.808], [-1.416, -0.248, -15.699], [-6.678, -4.832, -15.655], [-9.184, -4.643, -15.616], [-9.234, -8.887, -15.596], [-6.696, -0.442, -15.59], [-6.478, -8.888, -15.593], [-2.914, -6.749, -15.562], [-5.361, -2.604, -15.495], [-2.733, -2.306, -15.404], [-9.484, -9.653, -13.593], [-5.582, -3.892, -13.568], [-3.744, -0.278, -13.527], [-2.025, -3.908, -13.485], [-3.791, -5.5, -13.5], [-5.822, -9.612, -13.378], [-7.711, -5.129, -13.343], [-7.702, 0.057, -13.318], [-9.604, -8.189, -11.672], [-7.702, -6.754, -11.649], [-5.786, -8.144, -11.56], [-3.833, -6.836, -11.575], [-5.78, -2.714, -11.508], [-1.918, -2.685, -11.469], [-7.692, -1.362, -11.485], [-3.854, -1.399, -11.482], [-9.612, -9.498, -9.675], [-5.774, -4.127, -9.635], [-5.781, -9.507, -9.624], [-1.914, -4.115, -9.614], [-3.838, -5.481, -9.633], [-7.704, -5.472, -9.632], [-3.849, 0.03, -9.609], [-7.69, 0.047, -9.595], [-5.774, -2.728, -7.713], [-9.628, -8.172, -7.716], [-1.919, -2.719, -7.701], [-5.773, -8.171, -7.686], [-7.702, -6.819, -7.706], [-3.85, -1.362, -7.708], [-7.698, -1.356, -7.703], [-3.847, -6.816, -7.697], [-7.705, -5.447, -5.779], [-9.63, -9.538, -5.789], [-3.848, -5.445, -5.775], [-5.779, -9.545, -5.774], [-3.853, -0.004, -5.776], [-5.778, -4.087, -5.785], [0.007, 0.0, -5.771], [-1.922, -4.083, -5.78], [-5.781, -2.725, -3.854], [-7.708, -6.812, -3.854], [-1.927, -2.725, -3.854], [-3.854, -6.812, -3.854], [-5.781, -8.175, -3.854], [-3.854, -1.362, -3.854], [-9.634, -8.175, -3.854], [-7.708, -1.362, -3.854], [-3.854, 0.0, -1.927], [-5.781, -4.088, -1.927], [0.0, 0.0, -1.927], [-1.927, -4.088, -1.927], [-3.854, -5.45, -1.927], [-5.781, -9.538, -1.927], [-7.708, -5.45, -1.927], [-9.634, -9.538, -1.927], [-5.781, -8.175, 0.0], [-3.854, -1.362, 0.0], [-9.634, -8.175, 0.0], [-7.708, -1.362, 0.0], [-1.927, -2.725, 0.0], [-3.854, -6.812, 0.0], [-5.781, -2.725, 0.0], [-7.708, -6.812, 0.0], [-3.854, -5.45, 1.927], [-5.781, -9.538, 1.927], [-7.708, -5.45, 1.927], [-9.634, -9.538, 1.927], [-7.708, 0.0, 1.927], [-1.927, -4.088, 1.927], [-3.854, 0.0, 1.927], [-5.781, -4.088, 1.927], [-1.927, -2.725, 3.854], [-3.854, -6.812, 3.854], [-5.781, -2.725, 3.854], [-7.708, -6.812, 3.854], [-9.634, -8.175, 3.854], [-7.708, -1.362, 3.854], [-5.781, -8.175, 3.854], [-3.854, -1.362, 3.854], [-7.703, -0.007, 5.779], [-1.931, -4.1, 5.758], [-3.868, -0.004, 5.78], [-5.782, -4.093, 5.797], [-7.706, -5.447, 5.776], [-9.64, -9.523, 5.801], [-3.859, -5.454, 5.786], [-5.784, -9.549, 5.766], [-7.709, -1.401, 7.684], [-3.882, -1.401, 7.689], [-7.692, -6.795, 7.707], [-3.865, -6.783, 7.74], [-5.775, -8.165, 7.673], [-1.942, -2.747, 7.68], [-9.63, -8.127, 7.72], [-5.798, -2.772, 7.76], [-7.678, 0.011, 9.55], [-3.882, 0.008, 9.566], [-5.777, -9.593, 9.526], [-7.745, -5.454, 9.647], [-1.949, -4.112, 9.603], [-9.634, -9.512, 9.63], [-3.892, -5.477, 9.73], [-5.816, -4.068, 9.78], [-1.716, -2.656, 11.412], [-5.834, -8.321, 11.466], [-3.699, -1.363, 11.517], [-7.658, -1.098, 11.58], [-7.715, -6.904, 11.574], [-3.926, -6.887, 11.641], [-9.767, -8.382, 11.7], [-5.866, -2.684, 11.745], [-6.925, -10.351, 13.026], [-0.547, 0.114, 13.32], [-8.481, -3.91, 13.3], [-7.125, -6.005, 13.41], [-8.272, -8.184, 13.496], [-4.496, -6.011, 13.497], [-4.463, -1.64, 13.519], [-5.8, -3.876, 14.068], [-9.686, -10.305, 14.151], [-5.785, -8.155, 14.304], [-9.681, -6.026, 14.377], [-1.962, -1.701, 14.442], [-3.858, -9.3, 15.263], [-5.815, -1.649, 15.297], [-5.78, -10.384, 15.326], [-5.809, -6.009, 15.329], [-3.89, -4.928, 15.34], [-9.654, -8.2, 15.358], [-3.904, -0.563, 15.354], [-3.927, -2.776, 15.357], [-3.875, -7.124, 15.367], [-7.736, -7.109, 15.372], [-7.71, -4.921, 15.367], [-7.721, -9.299, 15.364], [-7.714, -2.748, 15.365], [-7.69, -0.562, 15.359], [-1.97, -3.842, 15.428], [-5.741, -3.847, 16.61], [-9.598, -10.373, 16.644], [-5.763, -8.243, 16.736], [-9.666, -6.061, 16.797], [-1.927, -1.672, 16.824], [-3.278, -3.858, 17.123], [-7.063, -1.657, 17.107], [-7.091, -10.388, 17.107], [-3.237, -8.236, 17.106], [-7.084, -6.025, 17.13], [-8.382, -8.203, 17.566], [-4.538, -6.039, 17.548], [-8.378, -3.849, 17.567], [-4.541, -1.672, 17.546], [-4.514, -10.391, 17.538], [-2.598, -4.949, 18.868], [-6.442, -2.762, 18.862], [-2.59, -0.587, 18.859], [-10.295, -9.306, 18.865], [-6.441, -7.127, 18.87], [-10.301, -7.122, 18.866], [-6.446, -4.939, 18.87], [-2.596, -2.758, 18.865], [-6.438, -0.577, 18.866], [-6.442, -9.3, 18.863], [-8.382, -6.028, 18.872], [-4.53, -3.853, 18.875], [-8.376, -1.667, 18.862], [-8.378, -10.389, 18.868], [-4.526, -8.221, 18.862], [-8.349, -8.213, 20.173], [-4.498, -6.038, 20.168], [-8.347, -3.85, 20.166], [-4.498, -1.668, 20.165], [-4.493, -10.396, 20.172], [-9.669, -6.036, 20.611], [-5.814, -3.851, 20.607], [-1.956, -1.662, 20.61], [-9.666, -10.389, 20.61], [-5.808, -8.218, 20.616], [-7.098, -10.392, 21.054], [-3.247, -8.214, 21.065], [-7.105, -6.037, 21.055], [-3.247, -3.853, 21.064], [-7.107, -1.667, 21.056], [-9.01, -7.126, 22.352], [-5.177, -4.949, 22.357], [-1.308, -2.761, 22.348], [-5.171, -0.583, 22.347], [-5.162, -9.303, 22.375], [-9.01, -9.302, 22.36], [-5.173, -7.123, 22.359], [-9.017, -4.94, 22.345], [-5.17, -2.758, 22.35], [-1.309, -0.575, 22.365], [-7.092, -8.219, 22.366], [-3.252, -6.036, 22.356], [-7.099, -3.85, 22.35], [-3.249, -1.667, 22.349], [-10.951, -10.384, 22.372], [-7.077, -10.382, 23.758], [-3.238, -8.217, 23.738], [-7.072, -6.035, 23.744], [-3.239, -3.859, 23.707], [-7.085, -1.668, 23.749], [-8.359, -8.204, 24.104], [-4.566, -6.05, 24.096], [-8.36, -3.859, 24.085], [-4.542, -1.651, 24.079], [-4.531, -10.396, 24.133], [-1.964, -1.659, 24.51], [-9.661, -10.383, 24.548], [-5.816, -8.224, 24.59], [-9.662, -6.045, 24.504], [-5.841, -3.851, 24.56]]}, "structure_relaxed_in_r2scan": {"lattice_angstrom": [[-7.707, 0.0, 0.0], [-3.854, -10.9, 0.0], [2.075, 2.959, 43.454]], "species": ["Be", "Be", "Be", "Be", "Be", "Be", "Be", "Be", "Be", "Be", "Be", "Be", "Be", "Be", "Be", "Be", "Be", "Be", "Be", "Be", "Be", "Be", "Au", "Be", "Be", "Au", "Au", "Au", "Be", "Au", "P", "P", "Ga", "P", "Ga", "P", "Ga", "Ga", "Ga", "P", "Ga", "P", "Ga", "Ga", "P", "P", "P", "P", "P", "P", "Ga", "Ga", "Ga", "Ga", "Ga", "Ga", "Ga", "Ga", "P", "P", "P", "P", "Ga", "P", "Ga", "P", "Ga", "P", "Ga", "P", "Ga", "P", "Ga", "P", "Ga", "P", "Ga", "P", "Ga", "P", "Ga", "P", "Ga", "P", "Ga", "P", "Ga", "P", "Ga", "P", "Ga", "P", "Ga", "P", "Ga", "P", "Ga", "P", "Ga", "P", "Ga", "P", "Ga", "P", "Ga", "P", "Ga", "P", "Ga", "P", "Ga", "P", "Ga", "P", "Ga", "P", "Ga", "P", "P", "P", "P", "P", "Ga", "Ga", "Ga", "Ga", "Ga", "Ga", "P", "Ga", "P", "P", "Ga", "P", "Ga", "Ga", "P", "P", "P", "P", "Ga", "Ga", "Au", "Be", "Ga", "Be", "Be", "Be", "Be", "Au", "Au", "Au", "Au", "Au", "Be", "Be", "Be", "Be", "Be", "Be", "Be", "Be", "Be", "Be", "Be", "Be", "Be", "Be", "Be", "Be", "Be", "Be", "Be", "Be", "Be", "Be", "Be", "Be", "Be", "Au", "Au", "Au", "Au", "Au", "Be", "Be", "Be", "Be", "Be", "Be", "Be", "Be", "Be", "Be", "Be", "Be", "Be", "Be", "Be", "Be", "Be", "Be", "Be", "Be", "Be", "Be", "Be", "Be", "Be", "Au", "Au", "Au", "Au", "Au", "Be", "Be", "Be", "Be", "Be", "Be", "Be", "Be", "Be", "Be", "Be", "Be", "Be", "Be", "Be", "Be", "Be", "Be", "Be", "Be", "Be", "Be", "Be", "Be", "Be", "Au", "Au", "Au", "Au", "Au"], "cartesian_positions_angstrom": [[-4.074, -6.836, -17.696], [-5.944, -5.746, -17.655], [-5.943, -7.896, -17.646], [-0.197, -0.235, -17.612], [-7.93, -4.608, -17.612], [-5.936, -10.088, -17.586], [-5.92, -1.396, -17.562], [-2.126, -5.69, -17.595], [-5.939, -3.551, -17.566], [-2.086, -1.364, -17.525], [-9.789, -10.073, -17.507], [-9.822, -7.908, -17.513], [-2.112, -3.536, -17.495], [-4.036, -2.513, -17.48], [-7.887, -8.978, -17.484], [-4.111, -4.68, -16.478], [-4.04, -8.94, -16.461], [-7.925, -2.455, -16.345], [-4.061, -0.324, -16.292], [-7.97, -6.853, -16.217], [-5.238, -6.827, -15.8], [-1.393, -0.214, -15.701], [-6.707, -4.797, -15.664], [-9.174, -4.655, -15.65], [-9.202, -8.86, -15.574], [-6.671, -0.43, -15.6], [-6.494, -8.894, -15.603], [-2.894, -6.729, -15.616], [-5.33, -2.61, -15.499], [-2.759, -2.289, -15.403], [-9.466, -9.726, -13.588], [-5.579, -3.915, -13.575], [-3.73, -0.32, -13.477], [-2.046, -3.894, -13.483], [-3.782, -5.537, -13.538], [-5.846, -9.642, -13.388], [-7.722, -5.112, -13.35], [-7.721, 0.032, -13.352], [-9.618, -8.223, -11.681], [-7.726, -6.773, -11.673], [-5.8, -8.148, -11.589], [-3.838, -6.859, -11.591], [-5.806, -2.738, -11.514], [-1.928, -2.706, -11.462], [-7.709, -1.379, -11.507], [-3.87, -1.444, -11.442], [-9.622, -9.511, -9.677], [-5.785, -4.153, -9.641], [-5.789, -9.512, -9.644], [-1.916, -4.136, -9.611], [-3.84, -5.5, -9.649], [-7.713, -5.501, -9.651], [-3.856, 0.023, -9.613], [-7.701, 0.033, -9.622], [-5.778, -2.74, -7.726], [-9.634, -8.18, -7.719], [-1.923, -2.73, -7.707], [-5.777, -8.186, -7.697], [-7.704, -6.832, -7.71], [-3.853, -1.368, -7.707], [-7.702, -1.362, -7.714], [-3.852, -6.825, -7.7], [-7.705, -5.454, -5.786], [-9.632, -9.541, -5.789], [-3.851, -5.45, -5.78], [-5.778, -9.549, -5.777], [-3.855, -0.006, -5.778], [-5.78, -4.089, -5.787], [0.006, -0.006, -5.778], [-1.923, -4.089, -5.78], [-5.781, -2.725, -3.854], [-7.708, -6.812, -3.854], [-1.927, -2.725, -3.854], [-3.854, -6.812, -3.854], [-5.781, -8.175, -3.854], [-3.854, -1.362, -3.854], [-9.634, -8.175, -3.854], [-7.708, -1.362, -3.854], [-3.854, 0.0, -1.927], [-5.781, -4.088, -1.927], [0.0, 0.0, -1.927], [-1.927, -4.088, -1.927], [-3.854, -5.45, -1.927], [-5.781, -9.538, -1.927], [-7.708, -5.45, -1.927], [-9.634, -9.538, -1.927], [-5.781, -8.175, 0.0], [-3.854, -1.362, 0.0], [-9.634, -8.175, 0.0], [-7.708, -1.362, 0.0], [-1.927, -2.725, 0.0], [-3.854, -6.812, 0.0], [-5.781, -2.725, 0.0], [-7.708, -6.812, 0.0], [-3.854, -5.45, 1.927], [-5.781, -9.538, 1.927], [-7.708, -5.45, 1.927], [-9.634, -9.538, 1.927], [-7.708, 0.0, 1.927], [-1.927, -4.088, 1.927], [-3.854, 0.0, 1.927], [-5.781, -4.088, 1.927], [-1.927, -2.725, 3.854], [-3.854, -6.812, 3.854], [-5.781, -2.725, 3.854], [-7.708, -6.812, 3.854], [-9.634, -8.175, 3.854], [-7.708, -1.362, 3.854], [-5.781, -8.175, 3.854], [-3.854, -1.362, 3.854], [-7.702, -0.008, 5.783], [-1.928, -4.101, 5.759], [-3.867, -0.003, 5.783], [-5.78, -4.097, 5.791], [-7.703, -5.448, 5.783], [-9.639, -9.524, 5.798], [-3.856, -5.456, 5.791], [-5.783, -9.548, 5.766], [-7.704, -1.41, 7.681], [-3.88, -1.411, 7.683], [-7.686, -6.797, 7.72], [-3.861, -6.791, 7.738], [-5.771, -8.168, 7.678], [-1.941, -2.754, 7.687], [-9.626, -8.133, 7.727], [-5.794, -2.787, 7.763], [-7.667, 0.01, 9.542], [-3.881, -0.011, 9.563], [-5.777, -9.614, 9.508], [-7.743, -5.455, 9.669], [-1.952, -4.126, 9.604], [-9.624, -9.521, 9.629], [-3.883, -5.502, 9.741], [-5.799, -4.082, 9.784], [-1.729, -2.664, 11.419], [-5.853, -8.379, 11.489], [-3.697, -1.347, 11.508], [-7.678, -1.121, 11.548], [-7.709, -6.942, 11.588], [-3.958, -6.933, 11.642], [-9.783, -8.408, 11.716], [-5.864, -2.682, 11.751], [-6.895, -10.351, 13.056], [-0.484, 0.037, 13.327], [-8.533, -3.893, 13.336], [-7.149, -5.997, 13.428], [-8.26, -8.165, 13.527], [-4.461, -6.03, 13.504], [-4.445, -1.594, 13.531], [-5.799, -3.852, 14.096], [-9.68, -10.281, 14.175], [-5.788, -8.118, 14.348], [-9.651, -6.02, 14.441], [-1.942, -1.691, 14.494], [-3.848, -9.267, 15.22], [-5.814, -1.634, 15.271], [-5.774, -10.36, 15.321], [-5.804, -5.974, 15.306], [-3.874, -4.904, 15.302], [-9.656, -8.189, 15.361], [-3.89, -0.548, 15.358], [-3.91, -2.76, 15.336], [-3.852, -7.099, 15.36], [-7.723, -7.088, 15.386], [-7.701, -4.907, 15.356], [-7.707, -9.299, 15.356], [-7.696, -2.726, 15.349], [-7.675, -0.547, 15.358], [-1.968, -3.823, 15.458], [-5.818, -3.815, 16.604], [-9.624, -10.319, 16.646], [-5.832, -8.251, 16.747], [-9.674, -6.036, 16.826], [-1.971, -1.652, 16.852], [-3.291, -3.855, 17.116], [-7.052, -1.654, 17.095], [-7.084, -10.39, 17.102], [-3.236, -8.23, 17.095], [-7.074, -6.008, 17.12], [-8.367, -8.197, 17.595], [-4.53, -6.028, 17.552], [-8.358, -3.828, 17.58], [-4.54, -1.663, 17.568], [-4.493, -10.387, 17.554], [-2.586, -4.942, 18.853], [-6.443, -2.756, 18.852], [-2.582, -0.586, 18.844], [-10.29, -9.297, 18.847], [-6.443, -7.127, 18.846], [-10.3, -7.108, 18.85], [-6.438, -4.934, 18.853], [-2.594, -2.748, 18.844], [-6.436, -0.565, 18.844], [-6.433, -9.297, 18.847], [-8.385, -6.021, 18.861], [-4.531, -3.851, 18.868], [-8.382, -1.657, 18.848], [-8.38, -10.383, 18.857], [-4.53, -8.216, 18.84], [-8.39, -8.207, 20.163], [-4.548, -6.018, 20.138], [-8.37, -3.863, 20.136], [-4.552, -1.665, 20.144], [-4.54, -10.389, 20.15], [-9.652, -6.027, 20.614], [-5.802, -3.853, 20.614], [-1.946, -1.652, 20.611], [-9.654, -10.379, 20.612], [-5.794, -8.214, 20.617], [-7.099, -10.393, 21.045], [-3.243, -8.21, 21.063], [-7.101, -6.04, 21.031], [-3.25, -3.853, 21.068], [-7.102, -1.671, 21.052], [-9.01, -7.118, 22.352], [-5.181, -4.945, 22.363], [-1.314, -2.756, 22.341], [-5.177, -0.577, 22.341], [-5.161, -9.297, 22.37], [-9.018, -9.301, 22.366], [-5.181, -7.121, 22.357], [-9.025, -4.941, 22.345], [-5.175, -2.763, 22.36], [-1.31, -0.575, 22.361], [-7.084, -8.217, 22.366], [-3.244, -6.034, 22.346], [-7.092, -3.854, 22.353], [-3.241, -1.661, 22.343], [-10.944, -10.385, 22.369], [-7.075, -10.388, 23.792], [-3.238, -8.212, 23.753], [-7.075, -6.036, 23.822], [-3.225, -3.861, 23.725], [-7.098, -1.665, 23.744], [-8.358, -8.192, 24.107], [-4.562, -6.053, 24.095], [-8.371, -3.863, 24.077], [-4.534, -1.647, 24.08], [-4.53, -10.397, 24.135], [-1.952, -1.657, 24.475], [-9.654, -10.375, 24.53], [-5.803, -8.233, 24.559], [-9.659, -6.044, 24.464], [-5.842, -3.848, 24.548]]}}, {"contact_face": "(110)", "contact_strains_percent": [3.2, 3.2], "area_angstrom2": 84.0, "formula": "Au18Be93Ga53P56", "electron_barrier_eV": 1.18, "hole_barrier_eV": 1.06, "interface_energy_J_per_m2": 1.09, "rough_electron_barriers_at_the_semiconductors_upper_and_lower_faces_from_the_field_in_its_middle_eV": [1.24, 1.12], "k_mesh": [4, 4, 1], "largest_force_eV_per_angstrom": 0.046, "relaxation_settled": true, "thickest_mixed_layer_angstrom": 0.9, "contact_atoms": 111, "contact_atoms_over_3.6_angstrom_from_the_semiconductors": 75, "structure_from_the_learned_potential": {"lattice_angstrom": [[7.707, 0.0, 0.0], [0.0, 10.9, 0.0], [0.399, -0.579, 40.134]], "species": ["Be", "Be", "Be", "Be", "Be", "Be", "Be", "Be", "Au", "Au", "Be", "Au", "Be", "Be", "Be", "Be", "Be", "Be", "Be", "Au", "Au", "Be", "Au", "Be", "Be", "Be", "Be", "Be", "Be", "Be", "Be", "Be", "Be", "P", "Ga", "Ga", "P", "Ga", "Ga", "P", "P", "P", "Ga", "P", "P", "Ga", "P", "Ga", "Ga", "Ga", "Ga", "Ga", "Ga", "P", "P", "P", "P", "Ga", "P", "Ga", "P", "Ga", "P", "Ga", "P", "Ga", "P", "Ga", "P", "Ga", "P", "Ga", "P", "Ga", "P", "Ga", "P", "Ga", "P", "Ga", "P", "Ga", "P", "Ga", "P", "Ga", "P", "Ga", "P", "Ga", "P", "Ga", "P", "Ga", "P", "Ga", "P", "Ga", "P", "Ga", "P", "Ga", "P", "Ga", "P", "Ga", "P", "Ga", "P", "Ga", "P", "Ga", "P", "P", "P", "P", "P", "Ga", "Ga", "Ga", "Ga", "Ga", "Ga", "P", "Ga", "P", "Ga", "P", "P", "Ga", "P", "P", "Ga", "Ga", "Ga", "P", "P", "Be", "Be", "P", "Be", "P", "P", "Ga", "P", "Be", "Be", "Be", "Be", "Be", "Be", "Be", "Be", "Au", "Be", "Be", "Be", "Au", "Au", "Be", "Be", "Be", "Be", "Be", "Be", "Be", "Au", "Au", "Au", "Be", "Be", "Be", "Be", "Be", "Be", "Be", "Be", "Be", "Be", "Be", "Be", "Be", "Be", "Be", "Be", "Be", "Be", "Be", "Be", "Be", "Be", "Be", "Be", "Au", "Au", "Au", "Be", "Be", "Be", "Be", "Be", "Be", "Be", "Be", "Be", "Be", "Be", "Be", "Be", "Be", "Be", "Au", "Au", "Au", "Be", "Be", "Be", "Be", "Be", "Be"], "cartesian_positions_angstrom": [[6.349, 9.554, -16.046], [5.058, 7.246, -16.069], [1.187, 1.813, -16.081], [3.704, 2.328, -15.995], [7.596, 3.598, -16.054], [3.742, 9.078, -16.034], [2.45, 10.879, -16.024], [6.343, 5.459, -16.003], [6.263, 1.363, -16.053], [3.763, 4.984, -16.048], [1.23, 5.972, -15.872], [1.186, 8.618, -15.966], [4.38, 10.939, -15.001], [3.161, 7.217, -14.984], [1.776, 3.6, -14.937], [5.683, 3.64, -14.944], [0.507, 10.889, -14.938], [7.029, 7.252, -14.81], [7.649, 2.125, -14.168], [5.142, 8.58, -14.067], [7.67, 5.012, -13.99], [5.095, 5.961, -13.983], [2.457, 1.448, -13.955], [6.255, 10.957, -13.943], [2.451, 5.382, -13.874], [4.985, 1.873, -13.831], [3.688, 3.602, -13.809], [1.319, 7.256, -13.773], [7.554, 9.138, -13.639], [3.408, 7.085, -12.93], [4.118, 10.96, -12.897], [0.423, 0.305, -12.82], [5.704, 3.959, -12.783], [3.924, 5.11, -12.216], [6.322, 1.754, -11.892], [1.394, 2.211, -11.733], [7.59, 4.062, -11.659], [1.894, 8.151, -11.567], [5.816, 8.411, -11.505], [0.148, 9.65, -11.394], [3.814, 9.613, -11.372], [5.81, 6.864, -9.719], [3.836, 5.579, -9.765], [1.867, 6.811, -9.627], [5.827, 1.287, -9.626], [7.67, 5.419, -9.699], [1.93, 1.406, -9.577], [3.839, 10.926, -9.471], [0.054, 10.89, -9.388], [5.8, 2.755, -7.763], [5.778, 8.159, -7.702], [1.932, 8.122, -7.656], [1.938, 2.806, -7.71], [3.884, 4.134, -7.846], [7.702, 4.122, -7.729], [3.844, 9.503, -7.628], [0.017, 9.472, -7.578], [0.001, 0.034, -5.741], [5.777, 6.798, -5.783], [-0.005, 5.451, -5.772], [5.774, 1.389, -5.814], [3.855, 0.014, -5.751], [1.941, 6.768, -5.752], [3.871, 5.423, -5.814], [1.936, 1.395, -5.799], [1.927, 2.725, -3.854], [0.0, 9.538, -3.854], [1.927, 8.175, -3.854], [0.0, 4.088, -3.854], [5.781, 2.725, -3.854], [3.854, 9.538, -3.854], [5.781, 8.175, -3.854], [3.854, 4.088, -3.854], [3.854, 5.45, -1.927], [1.927, 1.362, -1.927], [3.854, 0.0, -1.927], [1.927, 6.812, -1.927], [0.0, 5.45, -1.927], [5.781, 1.362, -1.927], [0.0, 0.0, -1.927], [5.781, 6.812, -1.927], [5.781, 8.175, 0.0], [3.854, 4.088, 0.0], [5.781, 2.725, 0.0], [3.854, 9.538, 0.0], [1.927, 8.175, 0.0], [0.0, 4.088, 0.0], [1.927, 2.725, 0.0], [0.0, 9.538, 0.0], [0.0, 0.0, 1.927], [5.781, 6.812, 1.927], [0.0, 5.45, 1.927], [5.781, 1.362, 1.927], [3.854, 0.0, 1.927], [1.927, 6.812, 1.927], [3.854, 5.45, 1.927], [1.927, 1.362, 1.927], [1.927, 2.725, 3.854], [0.0, 9.538, 3.854], [1.927, 8.175, 3.854], [0.0, 4.088, 3.854], [5.781, 2.725, 3.854], [3.854, 9.538, 3.854], [5.781, 8.175, 3.854], [3.854, 4.088, 3.854], [3.853, 5.453, 5.783], [1.924, 1.363, 5.776], [3.856, -0.001, 5.775], [1.92, 6.804, 5.769], [-0.006, 5.448, 5.783], [5.778, 1.366, 5.774], [-0.008, -0.003, 5.784], [5.779, 6.808, 5.792], [3.859, 9.497, 7.67], [7.69, 9.518, 7.703], [7.695, 4.106, 7.723], [3.853, 4.117, 7.725], [1.924, 2.756, 7.684], [5.77, 2.738, 7.693], [1.916, 8.168, 7.689], [5.782, 8.136, 7.749], [3.836, 10.862, 9.568], [7.686, 10.888, 9.616], [1.921, 1.3, 9.529], [0.015, 5.458, 9.678], [5.748, 1.345, 9.586], [3.837, 5.456, 9.689], [1.921, 6.828, 9.631], [5.787, 6.813, 9.75], [1.973, 2.647, 11.417], [3.802, 9.595, 11.547], [0.026, 3.982, 11.533], [5.744, 2.743, 11.489], [1.88, 8.214, 11.528], [5.764, 8.377, 11.546], [0.022, 9.646, 11.626], [3.801, 4.102, 11.613], [0.078, 0.306, 13.102], [3.965, 11.029, 13.089], [5.813, 1.236, 13.337], [3.04, 4.876, 13.464], [1.772, 6.774, 13.45], [2.109, 1.112, 13.456], [0.598, 4.564, 13.732], [5.631, 7.841, 13.905], [2.292, 3.057, 14.515], [3.674, 6.739, 14.496], [7.466, 6.822, 14.536], [5.897, 2.956, 14.576], [2.844, 10.372, 15.452], [4.244, 8.597, 15.5], [6.768, 4.847, 15.555], [1.537, 1.302, 15.541], [4.198, 4.409, 15.58], [0.301, 3.087, 15.648], [5.482, 6.568, 15.645], [6.671, 8.884, 15.634], [1.713, 8.102, 15.681], [6.793, 0.869, 15.777], [4.135, 1.838, 15.829], [4.791, 10.455, 16.46], [0.875, 10.272, 16.473], [2.249, 3.065, 16.657], [7.401, 6.634, 16.679], [3.539, 6.69, 16.659], [6.062, 3.092, 16.702], [2.842, 0.776, 17.682], [5.448, 8.032, 17.711], [0.295, 4.409, 17.756], [6.692, 10.278, 17.651], [0.309, 8.494, 17.67], [2.858, 4.882, 17.743], [5.497, 5.306, 17.677], [1.599, 6.67, 17.749], [5.388, 1.248, 17.751], [2.879, 8.975, 17.666], [0.362, 1.736, 17.696], [4.154, 3.102, 17.789], [0.92, 10.318, 18.728], [3.51, 6.678, 18.785], [6.063, 3.052, 18.826], [4.741, 10.28, 18.712], [7.374, 6.671, 18.799], [2.187, 3.058, 18.783], [6.704, 8.956, 19.81], [1.578, 5.328, 19.828], [4.159, 1.675, 19.832], [2.846, 10.301, 19.81], [5.434, 6.685, 19.863], [0.286, 3.038, 19.87], [4.137, 8.499, 19.828], [6.708, 4.873, 19.877], [1.562, 1.227, 19.828], [1.583, 8.062, 19.841], [4.161, 4.435, 19.871], [6.726, 0.778, 19.837], [4.775, 10.322, 20.869], [7.352, 6.681, 20.93], [2.213, 3.041, 20.908], [0.92, 10.297, 20.894], [3.491, 6.688, 20.917], [6.064, 3.053, 20.933], [2.845, 8.936, 22.008], [5.476, 5.325, 21.993], [0.294, 1.69, 21.972], [6.698, 10.303, 21.959], [1.574, 6.681, 21.981], [4.139, 3.049, 21.976], [0.282, 8.495, 21.982], [2.847, 4.869, 21.972], [5.41, 1.233, 21.96], [5.444, 8.064, 21.971], [0.306, 4.423, 21.984], [2.864, 0.778, 21.953], [0.917, 10.275, 23.049], [3.49, 6.686, 23.04], [6.051, 3.046, 23.047], [4.75, 10.308, 23.008], [7.386, 6.688, 23.083], [2.217, 3.05, 23.028]]}, "structure_relaxed_in_r2scan": {"lattice_angstrom": [[7.707, 0.0, 0.0], [0.0, 10.9, 0.0], [0.386, -0.547, 40.151]], "species": ["Be", "Be", "Be", "Be", "Be", "Be", "Be", "Be", "Au", "Au", "Be", "Au", "Be", "Be", "Be", "Be", "Be", "Be", "Be", "Au", "Au", "Be", "Au", "Be", "Be", "Be", "Be", "Be", "Be", "Be", "Be", "Be", "Be", "P", "Ga", "Ga", "P", "Ga", "Ga", "P", "P", "P", "Ga", "P", "P", "Ga", "P", "Ga", "Ga", "Ga", "Ga", "Ga", "Ga", "P", "P", "P", "P", "Ga", "P", "Ga", "P", "Ga", "P", "Ga", "P", "Ga", "P", "Ga", "P", "Ga", "P", "Ga", "P", "Ga", "P", "Ga", "P", "Ga", "P", "Ga", "P", "Ga", "P", "Ga", "P", "Ga", "P", "Ga", "P", "Ga", "P", "Ga", "P", "Ga", "P", "Ga", "P", "Ga", "P", "Ga", "P", "Ga", "P", "Ga", "P", "Ga", "P", "Ga", "P", "Ga", "P", "Ga", "P", "P", "P", "P", "P", "Ga", "Ga", "Ga", "Ga", "Ga", "Ga", "P", "Ga", "P", "Ga", "P", "P", "Ga", "P", "P", "Ga", "Ga", "Ga", "P", "P", "Be", "Be", "P", "Be", "P", "P", "Ga", "P", "Be", "Be", "Be", "Be", "Be", "Be", "Be", "Be", "Au", "Be", "Be", "Be", "Au", "Au", "Be", "Be", "Be", "Be", "Be", "Be", "Be", "Au", "Au", "Au", "Be", "Be", "Be", "Be", "Be", "Be", "Be", "Be", "Be", "Be", "Be", "Be", "Be", "Be", "Be", "Be", "Be", "Be", "Be", "Be", "Be", "Be", "Be", "Be", "Au", "Au", "Au", "Be", "Be", "Be", "Be", "Be", "Be", "Be", "Be", "Be", "Be", "Be", "Be", "Be", "Be", "Be", "Au", "Au", "Au", "Be", "Be", "Be", "Be", "Be", "Be"], "cartesian_positions_angstrom": [[6.382, 9.435, -16.075], [5.08, 7.232, -16.089], [1.204, 1.788, -16.082], [3.7, 2.299, -15.991], [7.599, 3.57, -16.029], [3.764, 9.06, -16.044], [2.47, 10.852, -16.04], [6.349, 5.423, -16.009], [6.278, 1.337, -16.056], [3.77, 4.973, -16.028], [1.227, 5.926, -15.92], [1.201, 8.614, -15.978], [4.376, 10.93, -15.02], [3.199, 7.239, -14.984], [1.759, 3.558, -14.922], [5.716, 3.624, -14.938], [0.578, 10.868, -14.921], [7.036, 7.252, -14.846], [7.705, 2.09, -14.196], [5.159, 8.584, -14.106], [7.668, 5.048, -13.998], [5.166, 6.007, -13.993], [2.478, 1.404, -13.992], [6.248, 10.922, -13.99], [2.465, 5.39, -13.903], [4.959, 1.832, -13.805], [3.692, 3.58, -13.824], [1.349, 7.254, -13.788], [7.547, 9.121, -13.684], [3.423, 7.105, -12.948], [4.03, 10.743, -13.008], [0.429, 0.284, -12.824], [5.702, 3.961, -12.786], [3.93, 5.113, -12.239], [6.333, 1.783, -11.903], [1.417, 2.218, -11.775], [7.632, 4.079, -11.686], [1.884, 8.156, -11.578], [5.75, 8.424, -11.558], [0.102, 9.637, -11.389], [3.768, 9.632, -11.301], [5.808, 6.872, -9.739], [3.84, 5.573, -9.769], [1.866, 6.813, -9.634], [5.822, 1.304, -9.633], [7.667, 5.424, -9.71], [1.894, 1.424, -9.589], [3.815, 10.975, -9.458], [0.038, 10.891, -9.39], [5.794, 2.763, -7.771], [5.769, 8.16, -7.728], [1.934, 8.128, -7.674], [1.916, 2.816, -7.72], [3.872, 4.132, -7.838], [7.689, 4.139, -7.729], [3.84, 9.522, -7.631], [0.011, 9.468, -7.582], [-0.001, 0.032, -5.747], [5.769, 6.809, -5.788], [-0.012, 5.46, -5.777], [5.774, 1.392, -5.817], [3.853, 0.017, -5.751], [1.938, 6.779, -5.758], [3.866, 5.427, -5.816], [1.932, 1.398, -5.804], [1.927, 2.725, -3.854], [0.0, 9.538, -3.854], [1.927, 8.175, -3.854], [0.0, 4.088, -3.854], [5.781, 2.725, -3.854], [3.854, 9.538, -3.854], [5.781, 8.175, -3.854], [3.854, 4.088, -3.854], [3.854, 5.45, -1.927], [1.927, 1.362, -1.927], [3.854, 0.0, -1.927], [1.927, 6.812, -1.927], [0.0, 5.45, -1.927], [5.781, 1.362, -1.927], [0.0, 0.0, -1.927], [5.781, 6.812, -1.927], [5.781, 8.175, 0.0], [3.854, 4.088, 0.0], [5.781, 2.725, 0.0], [3.854, 9.538, 0.0], [1.927, 8.175, 0.0], [0.0, 4.088, 0.0], [1.927, 2.725, 0.0], [0.0, 9.538, 0.0], [0.0, 0.0, 1.927], [5.781, 6.812, 1.927], [0.0, 5.45, 1.927], [5.781, 1.362, 1.927], [3.854, 0.0, 1.927], [1.927, 6.812, 1.927], [3.854, 5.45, 1.927], [1.927, 1.362, 1.927], [1.927, 2.725, 3.854], [0.0, 9.538, 3.854], [1.927, 8.175, 3.854], [0.0, 4.088, 3.854], [5.781, 2.725, 3.854], [3.854, 9.538, 3.854], [5.781, 8.175, 3.854], [3.854, 4.088, 3.854], [3.858, 5.45, 5.785], [1.93, 1.361, 5.776], [3.862, -0.002, 5.778], [1.927, 6.805, 5.773], [0.0, 5.446, 5.785], [5.784, 1.366, 5.777], [-0.002, -0.004, 5.785], [5.786, 6.805, 5.791], [3.871, 9.497, 7.675], [7.7, 9.518, 7.705], [7.707, 4.105, 7.729], [3.864, 4.112, 7.728], [1.933, 2.753, 7.685], [5.782, 2.736, 7.698], [1.926, 8.168, 7.694], [5.793, 8.134, 7.749], [3.853, 10.863, 9.572], [7.698, 10.885, 9.623], [1.936, 1.297, 9.53], [0.032, 5.463, 9.68], [5.763, 1.352, 9.601], [3.855, 5.455, 9.689], [1.942, 6.831, 9.633], [5.799, 6.816, 9.751], [2.001, 2.658, 11.407], [3.82, 9.607, 11.556], [0.056, 3.989, 11.529], [5.765, 2.77, 11.493], [1.908, 8.211, 11.538], [5.782, 8.377, 11.554], [0.045, 9.635, 11.626], [3.816, 4.123, 11.624], [0.107, 0.3, 13.07], [3.99, 11.088, 13.046], [5.866, 1.233, 13.324], [3.055, 4.881, 13.486], [1.797, 6.76, 13.452], [2.112, 1.13, 13.448], [0.612, 4.58, 13.739], [5.636, 7.865, 13.934], [2.29, 3.066, 14.53], [3.672, 6.72, 14.539], [7.453, 6.788, 14.536], [5.904, 2.964, 14.589], [2.833, 10.327, 15.499], [4.248, 8.578, 15.542], [6.766, 4.837, 15.539], [1.537, 1.321, 15.552], [4.211, 4.41, 15.583], [0.307, 3.11, 15.672], [5.491, 6.552, 15.651], [6.709, 8.874, 15.633], [1.689, 8.093, 15.667], [6.78, 0.922, 15.789], [4.167, 1.872, 15.874], [4.787, 10.469, 16.472], [0.836, 10.266, 16.43], [2.275, 3.099, 16.648], [7.438, 6.614, 16.669], [3.539, 6.681, 16.672], [6.049, 3.125, 16.706], [2.84, 0.804, 17.672], [5.457, 8.043, 17.704], [0.292, 4.414, 17.751], [6.686, 10.275, 17.617], [0.299, 8.476, 17.642], [2.858, 4.883, 17.741], [5.418, 5.268, 17.724], [1.597, 6.672, 17.751], [5.391, 1.263, 17.744], [2.87, 8.909, 17.67], [0.332, 1.704, 17.753], [4.148, 3.128, 17.792], [0.93, 10.328, 18.697], [3.511, 6.678, 18.783], [6.063, 3.076, 18.828], [4.74, 10.294, 18.696], [7.369, 6.673, 18.788], [2.162, 3.071, 18.772], [6.675, 8.902, 19.821], [1.544, 5.319, 19.828], [4.16, 1.668, 19.864], [2.836, 10.308, 19.798], [5.423, 6.681, 19.859], [0.268, 3.039, 19.87], [4.128, 8.491, 19.822], [6.706, 4.874, 19.877], [1.542, 1.227, 19.824], [1.57, 8.065, 19.844], [4.127, 4.433, 19.894], [6.714, 0.768, 19.828], [4.769, 10.335, 20.862], [7.351, 6.685, 20.929], [2.196, 3.047, 20.928], [0.908, 10.293, 20.885], [3.485, 6.7, 20.92], [6.05, 3.074, 20.948], [2.82, 8.93, 22.007], [5.444, 5.318, 21.996], [0.267, 1.66, 21.989], [6.681, 10.297, 21.966], [1.565, 6.684, 21.995], [4.126, 3.053, 22.0], [0.279, 8.492, 21.992], [2.83, 4.867, 21.987], [5.413, 1.235, 21.975], [5.428, 8.07, 21.963], [0.299, 4.428, 21.994], [2.844, 0.77, 21.943], [0.895, 10.271, 23.071], [3.469, 6.698, 23.059], [6.056, 3.051, 23.078], [4.744, 10.328, 23.006], [7.395, 6.699, 23.085], [2.223, 3.071, 23.06]]}}, {"contact_face": "(110)", "contact_strains_percent": [3.2, 3.2], "area_angstrom2": 84.0, "formula": "Au18Be83Ga58P58", "electron_barrier_eV": 1.51, "hole_barrier_eV": 0.72, "interface_energy_J_per_m2": 1.18, "rough_electron_barriers_at_the_semiconductors_upper_and_lower_faces_from_the_field_in_its_middle_eV": [1.35, 1.68], "k_mesh": [4, 4, 1], "largest_force_eV_per_angstrom": 0.082, "relaxation_settled": true, "thickest_mixed_layer_angstrom": 0.7, "contact_atoms": 101, "contact_atoms_over_3.6_angstrom_from_the_semiconductors": 71, "structure_from_the_learned_potential": {"lattice_angstrom": [[7.707, 0.0, 0.0], [0.0, 10.9, 0.0], [-2.678, -1.139, 40.701]], "species": ["Be", "Be", "Be", "Be", "Be", "Be", "Be", "Be", "Be", "Au", "Au", "Au", "Be", "Be", "Be", "Be", "Be", "Be", "Au", "Au", "Be", "Be", "Be", "Au", "Be", "Be", "Be", "Be", "Be", "Be", "Be", "Be", "P", "Ga", "Be", "Ga", "P", "Be", "Ga", "Ga", "P", "Ga", "P", "Ga", "P", "P", "P", "P", "P", "Ga", "P", "Ga", "Ga", "Ga", "Ga", "Ga", "Ga", "Ga", "P", "P", "P", "P", "Ga", "P", "Ga", "P", "Ga", "P", "Ga", "P", "Ga", "P", "Ga", "P", "Ga", "P", "Ga", "P", "Ga", "P", "Ga", "P", "Ga", "P", "Ga", "P", "Ga", "P", "Ga", "P", "Ga", "P", "Ga", "P", "Ga", "P", "Ga", "P", "Ga", "P", "Ga", "P", "Ga", "P", "Ga", "P", "Ga", "P", "Ga", "P", "Ga", "P", "Ga", "P", "Ga", "P", "Ga", "P", "P", "P", "P", "P", "Ga", "Ga", "Ga", "Ga", "Ga", "Ga", "P", "Ga", "P", "Ga", "P", "P", "Ga", "P", "P", "Ga", "P", "P", "Ga", "Ga", "Ga", "P", "P", "Ga", "Ga", "P", "Ga", "P", "Be", "Be", "Au", "Be", "Be", "Be", "Au", "Au", "Be", "Be", "Be", "Be", "Be", "Be", "Be", "Au", "Be", "Au", "Be", "Be", "Au", "Be", "Be", "Be", "Be", "Be", "Be", "Be", "Be", "Be", "Be", "Be", "Be", "Be", "Au", "Au", "Au", "Be", "Be", "Be", "Be", "Be", "Be", "Be", "Be", "Be", "Be", "Be", "Be", "Be", "Be", "Be", "Au", "Au", "Au", "Be", "Be", "Be", "Be", "Be", "Be", "Be", "Be", "Be", "Be", "Be", "Be"], "cartesian_positions_angstrom": [[7.703, 8.416, -17.246], [3.93, 7.142, -17.292], [5.165, 5.292, -17.252], [6.476, 3.541, -17.23], [2.688, 8.92, -17.204], [5.065, 1.109, -17.093], [0.096, 1.663, -17.184], [1.382, 10.768, -17.152], [2.596, 4.63, -17.036], [5.235, 9.35, -17.259], [0.083, 5.744, -17.238], [2.616, 2.089, -17.21], [2.048, 7.138, -16.113], [5.811, 7.076, -16.126], [4.563, 3.548, -16.054], [7.196, 10.72, -16.039], [0.641, 3.521, -16.016], [3.282, 10.669, -15.922], [6.443, 2.208, -15.313], [1.285, 9.216, -15.237], [6.363, 4.916, -15.266], [1.147, 1.223, -15.2], [4.027, 8.434, -15.208], [3.874, 5.772, -15.184], [1.478, 5.278, -15.12], [0.058, 7.039, -15.08], [6.436, 8.828, -15.068], [5.239, 10.656, -15.029], [2.61, 3.368, -14.961], [4.12, 1.661, -14.833], [5.738, 6.88, -13.94], [2.023, 7.026, -13.898], [2.342, 1.715, -13.539], [7.351, 10.457, -13.497], [3.791, 10.969, -13.319], [7.683, 5.547, -13.3], [5.727, 1.222, -13.182], [3.826, 5.876, -12.893], [5.676, 7.996, -11.778], [2.029, 7.999, -11.752], [3.832, 9.558, -11.692], [2.02, 2.872, -11.513], [0.006, 9.308, -11.533], [5.757, 2.831, -11.44], [0.025, 4.136, -11.5], [3.898, 4.282, -11.501], [1.933, 1.365, -9.69], [1.959, 6.836, -9.645], [5.778, 6.854, -9.65], [3.854, 10.862, -9.724], [5.78, 1.358, -9.607], [7.708, 10.869, -9.711], [0.012, 5.521, -9.569], [3.88, 5.484, -9.501], [1.924, 2.706, -7.724], [1.937, 8.2, -7.731], [5.792, 8.211, -7.733], [5.792, 2.711, -7.675], [3.859, 9.564, -7.734], [0.014, 9.569, -7.726], [0.004, 4.086, -7.693], [3.858, 4.059, -7.65], [0.009, -0.001, -5.782], [5.784, 6.828, -5.795], [0.005, 5.46, -5.776], [5.788, 1.352, -5.758], [3.855, -0.003, -5.793], [1.93, 6.827, -5.79], [3.856, 5.462, -5.765], [1.929, 1.362, -5.78], [1.927, 2.725, -3.854], [0.0, 9.538, -3.854], [1.927, 8.175, -3.854], [0.0, 4.088, -3.854], [5.781, 2.725, -3.854], [3.854, 9.538, -3.854], [5.781, 8.175, -3.854], [3.854, 4.088, -3.854], [3.854, 5.45, -1.927], [1.927, 1.362, -1.927], [3.854, 0.0, -1.927], [1.927, 6.812, -1.927], [0.0, 5.45, -1.927], [5.781, 1.362, -1.927], [0.0, 0.0, -1.927], [5.781, 6.812, -1.927], [5.781, 8.175, 0.0], [3.854, 4.088, 0.0], [5.781, 2.725, 0.0], [3.854, 9.538, 0.0], [1.927, 8.175, 0.0], [0.0, 4.088, 0.0], [1.927, 2.725, 0.0], [0.0, 9.538, 0.0], [0.0, 0.0, 1.927], [5.781, 6.812, 1.927], [0.0, 5.45, 1.927], [5.781, 1.362, 1.927], [3.854, 0.0, 1.927], [1.927, 6.812, 1.927], [3.854, 5.45, 1.927], [1.927, 1.362, 1.927], [1.927, 2.725, 3.854], [0.0, 9.538, 3.854], [1.927, 8.175, 3.854], [0.0, 4.088, 3.854], [5.781, 2.725, 3.854], [3.854, 9.538, 3.854], [5.781, 8.175, 3.854], [3.854, 4.088, 3.854], [3.847, 5.45, 5.767], [1.921, 1.355, 5.792], [3.848, -0.001, 5.787], [1.923, 6.817, 5.777], [0.001, 5.446, 5.78], [5.777, 1.356, 5.787], [-0.003, 0.001, 5.778], [5.777, 6.812, 5.763], [3.839, 4.049, 7.662], [0.001, 4.055, 7.694], [-0.005, 9.559, 7.719], [3.842, 9.563, 7.738], [5.772, 8.201, 7.662], [1.92, 8.189, 7.696], [5.775, 2.71, 7.723], [1.92, 2.693, 7.741], [3.831, 5.422, 9.547], [7.697, 5.431, 9.595], [5.763, 6.747, 9.494], [7.693, 10.935, 9.653], [1.916, 6.79, 9.587], [3.853, 10.922, 9.695], [5.771, 1.382, 9.699], [1.918, 1.376, 9.74], [5.785, 8.095, 11.361], [3.849, 4.088, 11.49], [7.683, 9.491, 11.5], [1.927, 8.167, 11.5], [7.662, 4.122, 11.572], [3.885, 9.491, 11.568], [5.768, 2.736, 11.646], [1.895, 2.8, 11.647], [3.809, 5.575, 13.282], [5.765, 6.894, 13.371], [1.857, 6.831, 13.414], [7.638, 5.428, 13.53], [7.09, 9.976, 13.714], [5.655, 1.472, 13.703], [4.347, 10.264, 13.741], [1.912, 2.219, 13.991], [5.764, 8.409, 14.844], [3.854, 1.86, 14.884], [0.034, 1.102, 15.166], [2.385, 11.031, 15.176], [2.573, 3.887, 15.166], [0.244, 3.646, 15.18], [2.364, 8.301, 15.232], [4.821, 4.397, 15.351], [7.094, 5.704, 15.851], [0.439, 9.634, 15.917], [5.796, 2.267, 15.93], [3.043, 6.024, 15.91], [4.283, 9.726, 15.968], [3.857, 7.813, 17.054], [5.15, 6.033, 17.064], [1.316, 4.609, 17.113], [6.387, 4.116, 17.135], [6.363, 8.271, 17.135], [1.223, 0.531, 17.148], [2.465, 9.637, 17.151], [3.801, 0.93, 17.162], [7.69, 2.396, 17.172], [6.483, 11.015, 17.181], [1.236, 7.367, 17.179], [3.804, 3.492, 17.277], [7.111, 6.036, 18.05], [1.96, 2.369, 18.127], [3.189, 5.997, 18.114], [0.541, 9.615, 18.153], [4.493, 9.634, 18.149], [5.744, 2.295, 18.174], [7.675, 3.674, 19.185], [5.057, 7.31, 19.142], [2.491, 10.953, 19.22], [5.092, 4.607, 19.227], [2.531, 8.244, 19.249], [7.673, 0.979, 19.267], [3.824, 2.332, 19.265], [1.267, 6.001, 19.214], [6.388, 9.617, 19.28], [2.574, 4.15, 19.236], [7.686, 7.796, 19.242], [5.128, 0.512, 19.276], [1.896, 2.342, 20.318], [7.037, 5.963, 20.257], [4.471, 9.615, 20.308], [5.762, 2.342, 20.323], [3.211, 5.992, 20.268], [0.621, 9.611, 20.326], [3.825, 3.684, 21.368], [1.23, 7.324, 21.353], [6.362, 10.944, 21.409], [1.251, 4.622, 21.312], [6.39, 8.245, 21.385], [3.826, 0.971, 21.388], [7.676, 2.352, 21.377], [5.118, 5.985, 21.348], [2.546, 9.623, 21.388], [6.411, 4.158, 21.355], [3.847, 7.79, 21.353], [1.267, 0.518, 21.395], [5.766, 2.372, 22.451], [3.206, 5.972, 22.403], [0.651, 9.624, 22.498], [1.857, 2.336, 22.454], [7.028, 5.999, 22.407], [4.483, 9.588, 22.449]]}, "structure_relaxed_in_r2scan": {"lattice_angstrom": [[7.707, 0.0, 0.0], [0.0, 10.9, 0.0], [-2.673, -1.161, 40.703]], "species": ["Be", "Be", "Be", "Be", "Be", "Be", "Be", "Be", "Be", "Au", "Au", "Au", "Be", "Be", "Be", "Be", "Be", "Be", "Au", "Au", "Be", "Be", "Be", "Au", "Be", "Be", "Be", "Be", "Be", "Be", "Be", "Be", "P", "Ga", "Be", "Ga", "P", "Be", "Ga", "Ga", "P", "Ga", "P", "Ga", "P", "P", "P", "P", "P", "Ga", "P", "Ga", "Ga", "Ga", "Ga", "Ga", "Ga", "Ga", "P", "P", "P", "P", "Ga", "P", "Ga", "P", "Ga", "P", "Ga", "P", "Ga", "P", "Ga", "P", "Ga", "P", "Ga", "P", "Ga", "P", "Ga", "P", "Ga", "P", "Ga", "P", "Ga", "P", "Ga", "P", "Ga", "P", "Ga", "P", "Ga", "P", "Ga", "P", "Ga", "P", "Ga", "P", "Ga", "P", "Ga", "P", "Ga", "P", "Ga", "P", "Ga", "P", "Ga", "P", "Ga", "P", "Ga", "P", "P", "P", "P", "P", "Ga", "Ga", "Ga", "Ga", "Ga", "Ga", "P", "Ga", "P", "Ga", "P", "P", "Ga", "P", "P", "Ga", "P", "P", "Ga", "Ga", "Ga", "P", "P", "Ga", "Ga", "P", "Ga", "P", "Be", "Be", "Au", "Be", "Be", "Be", "Au", "Au", "Be", "Be", "Be", "Be", "Be", "Be", "Be", "Au", "Be", "Au", "Be", "Be", "Au", "Be", "Be", "Be", "Be", "Be", "Be", "Be", "Be", "Be", "Be", "Be", "Be", "Be", "Au", "Au", "Au", "Be", "Be", "Be", "Be", "Be", "Be", "Be", "Be", "Be", "Be", "Be", "Be", "Be", "Be", "Be", "Au", "Au", "Au", "Be", "Be", "Be", "Be", "Be", "Be", "Be", "Be", "Be", "Be", "Be", "Be"], "cartesian_positions_angstrom": [[7.713, 8.471, -17.234], [3.931, 7.168, -17.298], [5.151, 5.304, -17.237], [6.468, 3.537, -17.2], [2.684, 8.935, -17.224], [5.066, 1.195, -17.13], [0.111, 1.686, -17.155], [1.377, 10.774, -17.132], [2.663, 4.684, -17.117], [5.224, 9.371, -17.241], [0.05, 5.773, -17.212], [2.628, 2.096, -17.188], [2.048, 7.16, -16.118], [5.789, 7.08, -16.117], [4.545, 3.538, -16.084], [7.206, 10.708, -16.038], [0.605, 3.546, -15.933], [3.277, 10.662, -15.904], [6.419, 2.173, -15.316], [1.317, 9.224, -15.244], [6.25, 4.897, -15.258], [1.087, 1.203, -15.163], [3.961, 8.426, -15.226], [3.88, 5.795, -15.202], [1.525, 5.309, -15.162], [0.056, 7.027, -15.056], [6.419, 8.813, -15.056], [5.242, 10.673, -15.009], [2.613, 3.424, -14.943], [4.099, 1.665, -14.854], [5.75, 6.857, -13.95], [2.039, 7.025, -13.92], [2.338, 1.738, -13.556], [7.319, 10.4, -13.484], [3.787, 10.991, -13.31], [7.704, 5.379, -13.42], [5.736, 1.192, -13.169], [3.876, 5.841, -12.903], [5.67, 8.002, -11.808], [2.055, 7.994, -11.772], [3.831, 9.574, -11.688], [2.015, 2.852, -11.497], [0.023, 9.288, -11.513], [5.752, 2.824, -11.422], [0.021, 4.106, -11.521], [3.893, 4.266, -11.506], [1.937, 1.352, -9.676], [1.966, 6.831, -9.658], [5.771, 6.853, -9.666], [3.856, 10.854, -9.71], [5.78, 1.344, -9.602], [7.712, 10.858, -9.707], [0.009, 5.525, -9.596], [3.88, 5.474, -9.505], [1.922, 2.706, -7.723], [1.935, 8.19, -7.736], [5.795, 8.201, -7.737], [5.797, 2.709, -7.677], [3.86, 9.551, -7.731], [0.015, 9.559, -7.722], [0.006, 4.09, -7.712], [3.86, 4.054, -7.654], [0.01, -0.004, -5.784], [5.785, 6.825, -5.797], [0.004, 5.458, -5.783], [5.79, 1.349, -5.76], [3.855, -0.003, -5.793], [1.93, 6.824, -5.793], [3.856, 5.46, -5.769], [1.928, 1.36, -5.78], [1.927, 2.725, -3.854], [0.0, 9.538, -3.854], [1.927, 8.175, -3.854], [0.0, 4.088, -3.854], [5.781, 2.725, -3.854], [3.854, 9.538, -3.854], [5.781, 8.175, -3.854], [3.854, 4.088, -3.854], [3.854, 5.45, -1.927], [1.927, 1.362, -1.927], [3.854, 0.0, -1.927], [1.927, 6.812, -1.927], [0.0, 5.45, -1.927], [5.781, 1.362, -1.927], [0.0, 0.0, -1.927], [5.781, 6.812, -1.927], [5.781, 8.175, 0.0], [3.854, 4.088, 0.0], [5.781, 2.725, 0.0], [3.854, 9.538, 0.0], [1.927, 8.175, 0.0], [0.0, 4.088, 0.0], [1.927, 2.725, 0.0], [0.0, 9.538, 0.0], [0.0, 0.0, 1.927], [5.781, 6.812, 1.927], [0.0, 5.45, 1.927], [5.781, 1.362, 1.927], [3.854, 0.0, 1.927], [1.927, 6.812, 1.927], [3.854, 5.45, 1.927], [1.927, 1.362, 1.927], [1.927, 2.725, 3.854], [0.0, 9.538, 3.854], [1.927, 8.175, 3.854], [0.0, 4.088, 3.854], [5.781, 2.725, 3.854], [3.854, 9.538, 3.854], [5.781, 8.175, 3.854], [3.854, 4.088, 3.854], [3.846, 5.455, 5.768], [1.922, 1.36, 5.794], [3.846, -0.0, 5.784], [1.922, 6.819, 5.78], [-0.001, 5.45, 5.779], [5.775, 1.36, 5.79], [-0.003, 0.002, 5.776], [5.777, 6.814, 5.764], [3.837, 4.068, 7.675], [-0.001, 4.067, 7.7], [-0.005, 9.561, 7.718], [3.84, 9.562, 7.736], [5.771, 8.202, 7.661], [1.917, 8.187, 7.699], [5.771, 2.725, 7.717], [1.92, 2.708, 7.735], [3.833, 5.428, 9.579], [7.694, 5.427, 9.614], [5.764, 6.756, 9.499], [7.693, 10.957, 9.636], [1.91, 6.794, 9.599], [3.848, 10.939, 9.678], [5.768, 1.397, 9.679], [1.918, 1.397, 9.727], [5.784, 8.127, 11.351], [3.861, 4.104, 11.529], [7.668, 9.537, 11.489], [1.896, 8.191, 11.493], [7.661, 4.121, 11.593], [3.859, 9.499, 11.539], [5.766, 2.716, 11.648], [1.908, 2.812, 11.646], [3.835, 5.596, 13.346], [5.782, 6.94, 13.348], [1.872, 6.862, 13.402], [7.636, 5.461, 13.536], [7.082, 9.994, 13.714], [5.64, 1.386, 13.675], [4.312, 10.208, 13.728], [1.909, 2.204, 13.988], [5.783, 8.413, 14.853], [3.875, 1.911, 14.888], [0.005, 1.105, 15.188], [2.372, 11.033, 15.205], [2.578, 3.871, 15.15], [0.268, 3.613, 15.184], [2.397, 8.339, 15.227], [4.801, 4.376, 15.412], [7.054, 5.65, 15.832], [0.437, 9.634, 15.912], [5.795, 2.267, 15.968], [3.036, 6.048, 15.894], [4.308, 9.696, 15.979], [3.863, 7.807, 17.058], [5.176, 6.052, 17.056], [1.344, 4.601, 17.101], [6.384, 4.1, 17.158], [6.397, 8.249, 17.141], [1.201, 0.523, 17.155], [2.477, 9.643, 17.154], [3.829, 0.903, 17.145], [7.676, 2.392, 17.179], [6.447, 10.996, 17.195], [1.204, 7.363, 17.169], [3.752, 3.435, 17.274], [7.138, 6.025, 18.044], [1.963, 2.351, 18.12], [3.195, 5.984, 18.104], [0.541, 9.6, 18.151], [4.503, 9.631, 18.155], [5.75, 2.28, 18.199], [7.661, 3.71, 19.17], [5.104, 7.361, 19.144], [2.507, 10.95, 19.229], [5.093, 4.593, 19.241], [2.536, 8.244, 19.26], [7.675, 0.965, 19.286], [3.826, 2.314, 19.251], [1.274, 5.987, 19.205], [6.394, 9.601, 19.273], [2.577, 4.143, 19.219], [7.694, 7.788, 19.227], [5.118, 0.513, 19.272], [1.894, 2.329, 20.322], [7.025, 5.949, 20.253], [4.473, 9.603, 20.32], [5.738, 2.333, 20.342], [3.216, 5.981, 20.269], [0.623, 9.596, 20.333], [3.833, 3.712, 21.375], [1.277, 7.327, 21.356], [6.393, 10.938, 21.436], [1.247, 4.595, 21.324], [6.398, 8.248, 21.374], [3.83, 0.971, 21.403], [7.677, 2.353, 21.379], [5.121, 5.982, 21.35], [2.555, 9.626, 21.407], [6.414, 4.156, 21.387], [3.844, 7.787, 21.356], [1.268, 0.514, 21.405], [5.774, 2.375, 22.499], [3.207, 5.96, 22.41], [0.664, 9.631, 22.51], [1.849, 2.323, 22.456], [7.016, 5.996, 22.412], [4.486, 9.584, 22.464]]}}], "notes_on_the_results": {"notes": ["the search could add or remove atoms at the chemical potentials given, as if from a reservoir, and the interface energy includes what that gained; had the two crystals been their only source, with pure elements left over, the same cells would give 1.20 J/m², or less if those elements reacted in turn"]}, "run_times": ["structure search with the learned potential PET-MAD, 4 runs (217 to 273 atoms): 768 to 1,194 s each on 16 vCPUs (AMD EPYC, Intel Xeon).", "r²SCAN relaxation in our DFT code, 3 runs (217 to 244 atoms): 201 to 241 s each on 16 vCPUs (AMD EPYC, Intel Xeon).", "r²SCAN single point in our DFT code (244 atoms): 1,244 s on 60 vCPUs (AMD EPYC).", "r²SCAN single point in our DFT code, 2 runs (217 to 220 atoms): 178 to 226 s each on 60 vCPUs (AMD EPYC)."]}